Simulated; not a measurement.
{"formula": "Sr2LaFe3O9", "space_group": "P-3m1", "property": "magnetic ground state among collinear orders", "method": {"name": "r²SCAN+U (U = 2.5 eV on Fe)", "program": "dft", "known_error": "On oxides and halides with a U in our tests, it told rightly whether a magnet has a net moment or is an antiferromagnet in 158 of 184, missed measured ordered moments by 0.3 μB on average, and gave an order to 10 of 11 that really have none. Its competing phases and elements may have used one too. Put on one zero, their energies agreed within 0.13 meV per atom in nine of ten, but about one magnetic run in fifty ended in another state."}, "notes": ["The moments are spins alone, and a site's is that within a sphere whose radius is about 0.4 of its atom's shortest bond.", "A label such as Fe1 counts that element's sites, in the structure's order.", "In our tests on oxides, the gap in r²SCAN with a U missed measured ones by 0.5 eV on average, and was about as often too wide as too narrow."], "caution": "Some of these results are doubtful; see the notes after them.", "values": {"magnetic_order": "antiferromagnetic", "kind_of_order_is_decided_in_this_method": false, "net_moment_μB_per_formula_unit": 0.0, "site_moments_μB": {"Fe1": [3.71, -3.71], "Fe2": [3.68, -3.68, 3.25, -3.25], "O1": [0.04, -0.04], "O2": [0.06, -0.06, 0.0]}, "list_of_orders": [{"order": "parallel spins", "energy_meV_per_magnetic_atom": 0}, {"order": "spins opposed in 1/6 of the Fe1–Fe2 pairs at 3.87 Å and 1/6 of the Fe2–Fe2 pairs at 3.89 Å", "energy_meV_per_magnetic_atom": 5.1}, {"order": "the ground state's order (spins opposed in half of the Fe1–Fe2 pairs at 3.87 Å and none of the Fe2–Fe2 pairs at 3.89 Å)", "energy_meV_per_magnetic_atom": 29}, {"order": "spins opposed in all of the Fe1–Fe2 pairs at 3.87 Å and all of the Fe2–Fe2 pairs at 3.89 Å", "energy_meV_per_magnetic_atom": 262}]}, "structure": {"cell": {"a": 5.478, "c": 6.712}, "sites": [["Sr", "2d", "1/3", "2/3", 0.3353], ["La", "1a", 0, 0, 0], ["Fe", "1b", 0, 0, 0.5], ["Fe", "2d", "1/3", "2/3", 0.8296], ["O", "3e", 0.5, 0, 0], ["O", "6i", 0.1655, 0.8345, 0.675]], "relaxed_in": "r²SCAN+U (U = 2.5 eV on Fe)", "starting_structure": "a calculated one from the Materials Project"}, "ground_state": {"method": "r²SCAN+U", "program": "dft", "energy_above_hull_meV_per_atom": 2}, "notes_on_the_results": {"notes": ["By their coarse meshes of k-points, the list's energies can be several meV off.", "The magnetic order is undecided, since a last start reached a state below the one that is given, and no other orders were tried there. Spins are opposed in half of the Fe1–Fe2 pairs at 3.86 Å and in none of the Fe2–Fe2 pairs at 3.90 Å. The spins form (001) layers 2.3 Å apart, three up and three down. The pairs that O bridges at over 140° are Fe–O–Fe at 3.86 Å (176°), half opposed; and Fe–O–Fe at 3.90 Å (180°), all parallel.", "This is the lowest state, but for one that is told of below, found from 14 collinear starts. The list's distances and energies, per Fe, are from rougher runs with fewer k-points, on the structure relaxed from parallel spins. With the two compared states relaxed and with the full k-points, this state lies 13.2 meV per Fe below parallel spins. The list leaves out further states, from +37 up.", "Relaxed from bonds that are long and short in turn from ion to ion, which the starting structure's symmetry forbids, the crystal reaches a state with opposed spins that lies 15.6 meV per Fe below the state that is given, with a gap of about 0.3 eV. That shifts atoms by up to 0.21 Å, and the gain includes any tilts or other moves that come with it. So it would distort, and the values are the undistorted crystal's.", "In its magnetic order, a distortion shifts atoms by up to 0.04 Å, which is averaged out in the structure that is given. Before that averaging, half of Fe2 has 6 O (3 at 1.89 and 3 at 1.90 Å) and half has 6 O (3 at 1.91 and 3 at 2.00 Å); Fe1 has 6 O (3 at 1.93 and 3 at 2.00 Å).", "The electrons with a U may settle in several states, and this is the lowest that a search found in this cell."]}}